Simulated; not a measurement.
{"formula": "CaCu2In2", "space_group": "C2/m", "property": "optical response and colour of a metal", "method": {"name": "r²SCAN", "program": "dft", "known_error": "In our tests on 21 metals, its reflectance near 633 nm missed the measured one by 4 percentage points in the median, but by 19 to 28 in copper, TiN and AuAl₂, and in an earlier test by 38 in VN."}, "notes": ["The spectrum is that of independent particles, without local fields or spin–orbit coupling. The free electrons' damping isn't calculated, but taken as 0.1 eV. The transitions between bands are smeared by 0.1 eV, and their lifetimes, which would smooth peaks and dips, are left out.", "A reflectance is a flat surface's at normal incidence, and the colour is that of its mirror reflection in daylight. They and ε are means over polarisations. The film is free-standing and has that mean ε, and the sunlight is AM1.5G. The sphere is far smaller than the wavelength, and a value for a range is a mean over photon energy.", "r²SCAN puts the filled d bands of Cu too high, so any transitions from them begin too low, in a true metal by some tenths of an eV.", "The lowest plasmon is taken as the first energy at which ε₁ rises through zero with an ε₂ under 2, or under 5 if that zero is sharp. The strongest peak of energy loss can lie far higher. Over 8 eV ε₁ often grazes zero, so the plasmon can be many eV wide, and another zero could have counted. Its energy hasn't been tested against measurement."], "values": {"unscreened_plasma_energy_of_free_electrons_eV": 5.69, "least_unscreened_plasma_energy_over_polarisations_eV": 5.38, "polarisation_of_plasmon_and_onset": "in the direction in which the crystal conducts best", "lowest_plasmon_eV": 11.29, "interband_onset_eV": null, "reflectance_percent": {"450 nm": 52, "550 nm": 53, "633 nm": 65, "650 nm": 67}, "permittivity_at_633_nm": {"ε1": -8.7, "ε2": 11}, "interband_ε2": {"0.5 eV": 48, "0.75 eV": 48, "1 eV": 28, "1.25 eV": 23, "1.5 eV": 19, "2 eV": 9.9, "3 eV": 11, "5 eV": 5.0}, "plasmonic_quality_−ε1/ε2_at_633_nm": 0.83, "colour_CIELAB": {"L*": 79, "a*": 6, "b*": 3, "C*": 7}, "sunlight_absorbed_by_an_opaque_piece_percent": 33, "daylight_through_a_10_nm_film_percent": 37, "width_of_hyperbolic_range_eV": 0.0, "absorption_of_a_small_sphere_in_water_um2_per_um3": {"400 to 700 nm": 23, "700 to 1350 nm": 4.6}, "mean_interband_ε2_from_800_to_2500_nm": 33}, "structure": {"cell": {"a": 10.4, "b": 4.199, "c": 5.029, "beta": 105.75}, "sites": [["Ca", "2a", 0, 0, 0], ["Cu", "4i", 0.2684, 0, 0.8804], ["In", "4i", 0.3497, 0, 0.4256]], "relaxed_in": "r²SCAN", "starting_structure": "a calculated one from the Alexandria database"}, "ground_state": {"method": "r²SCAN", "program": "dft", "energy_above_hull_meV_per_atom": 80, "magnetic_order": "none"}, "notes_on_the_results": {"notes": ["The free electrons' plasma energy is 5.69 eV (6.0 along b, 5.7 at 4° from c and 5.4 nearly perpendicular to the bc plane). The plasmon is given for light polarised in the direction in which the crystal conducts best. With the transitions between bands, the lowest plasmon lies at 11.29 eV, where that polarisation's ε₁ rises through zero and ε₂, with the free electrons' part, is 0.60.", "For light polarised in the direction in which the crystal conducts best, the ε₂ of the transitions between bands is already over 1 at 0.3 eV, the lowest energy that is looked at, so no onset is given. A clear window, in which it stays under 1 just above the plasmon, is looked for only where the plasmon lies under 5 eV.", "At 633 nm, depending on the polarisation, the reflectance runs from 59 to 69%, a contrast of 9 points by the unrounded values.", "The absorption of a small sphere of it in water has no strong, clear peak between 0.5 and 5 eV, but rises to 108 μm² per μm³ by 5 eV. The sphere's plasmon needs ε₁ near −3.5 and a small ε₂.", "From 2.17 eV to 2.61 eV, ε₁ is negative for one polarisation and positive for another. But to count as hyperbolic it has to be larger in size than ε₂ in both, and no such range is 0.05 eV wide. Within that stretch it comes nearest at 2.48 eV, where ε is −4.6 + 9.4i at 15° from a and 0.85 + 13i at 30° from c."]}, "run_times": {"this_property": ["r²SCAN single point with independent-particle optics (5 atoms, 675 k-points, 74 bands, k·p interpolation between the k-points): 79 s on 4 vCPUs (AMD EPYC)."]}}